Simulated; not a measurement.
{"formula": "TmRhSn", "space_group": "P-62m", "property": "plasma frequency and Fermi velocity", "method": {"name": "r²SCAN", "program": "Our DFT code and BoltzTraP2 26.3.1", "known_error": "In our tests on 28 metals, its plasma frequencies missed the measured ones by 13% in the median and were mostly too high, most of all in the magnets Fe and FeSn, at 1.7 and 2.6 times the measured."}, "notes": ["BoltzTraP2 interpolated the bands from 247 irreducible k-points. The sums over the Fermi surface are at 300 K, without spin–orbit coupling. The plasma frequency is Drude's, unscreened. All electrons are taken to have one mean free path λ, which isn't calculated. Correlations that make electrons heavier are left out.", "The remaining notes are on the crystal's structure and ground state.", "Tm is calculated as trivalent, with its 4f electrons held in the core, so their moment and levels are left out. Its PAW file is pslibrary's, regenerated with an added f projector that was set by agreement with VASP.", "The ground state's values with spin–orbit coupling are our DFT code's without it, plus the changes that VASP finds in r²SCAN, since our DFT code can't add it with our PAW files that hold 4f electrons in the core."], "caution": "The crystal's structure or ground state is in some doubt; see the notes after the results.", "structure": {"cell": {"a": 7.55, "c": 3.685}, "sites": [["Tm", "3f", 0.4024, 0, 0], ["Rh", "1a", 0, 0, 0], ["Rh", "2d", "1/3", "2/3", 0.5], ["Sn", "3g", 0.7337, 0, 0.5]], "relaxed_in": "r²SCAN", "starting_structure": "a measured one from the Crystallography Open Database"}, "values": {"plasma_frequency_eV": 3.41, "rms_fermi_velocity_1e5_m_per_s": 4.18, "resistivity_times_mean_free_path_1e-16_ohm_m2": 19.8, "lowest_plasma_frequency_eV": 3.02, "highest_plasma_frequency_eV": 4.09, "resistivity_times_mean_free_path_along_best_axis_1e-16_ohm_m2": 14.1, "resistivity_times_mean_free_path_along_worst_axis_1e-16_ohm_m2": 24.8}, "ground_state": {"method": "r²SCAN", "program": "our DFT code", "energy_above_hull_meV_per_atom": 0, "magnetic_order_without_4f_moments": "none"}, "notes_on_the_results": {"notes": ["The plasma frequency is 3.02 eV in the ab plane and 4.09 along c, with a root mean square of 3.41. On their own k-mesh, these sums have 0.52 states per eV and atom at the Fermi level.", "The resistivity times λ is 24.8 × 10⁻¹⁶ Ω m² in the ab plane and 14.1 along c, with a harmonic mean of 19.8.", "The remaining notes are on the crystal's structure and ground state.", "Learned potentials relaxed some other structures of this formula and put them higher, and DFT didn't calculate them, so one may still be lower."]}, "run_times": {"this_property": ["Our DFT code, r²SCAN single point with band energies (9 atoms, 297 k-points, bands at 49 k-points): 26 s on 4 vCPUs (AMD EPYC).", "Our DFT code, r²SCAN single point with band energies, 4 runs (9 atoms, 297 k-points): from 11 s (bands at 120 k-points) to 30 s (bands at 320 k-points) on 16 vCPUs (AMD EPYC), summing to 76 s.", "BoltzTraP2, band interpolation and Boltzmann transport, 3 runs (9 atoms, 6 bands): from 3 s (49 irreducible k-points) to 3 s (247 irreducible k-points) on 4 vCPUs (AMD EPYC), summing to 9 s.", "Together these used 23 vCPU-minutes."]}}